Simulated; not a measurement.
{"material": "amorphous Si₇₈B₁₃Ca₉ oxynitride with 71% N", "nominal_atomic_percent": {"B": 5.5, "Ca": 3.81, "N": 40.94, "O": 16.72, "Si": 33.03}, "how_its_cells_were_made": "The learned potential PET-MAD-S 1.6 cooled 6 melts of about 99 atoms (starting temperature 4100 to 4300 K) at 110 to 120 K/ps, with its pressure corrected to DFT's, to 45% of their starting temperature, and then to 300 K in a few ps. VASP, in r²SCAN+rVV10 without spin, then relaxed each glass's atoms and volume at 0 K. Springs kept the hot anions from pairing. So fast a quench leaves more disorder than a real glass has, and the composition may really crystallise or unmix.", "cell": "Number 1 of 6. One cell's values scatter about the glass's.", "atoms_in_the_cell": {"B": 5, "Ca": 4, "N": 41, "O": 16, "Si": 33}, "structure": {"method": "A learned potential's quench, last relaxed in r²SCAN+rVV10 by our DFT code.", "cubic_cell_side_angstrom": 10.57, "positions_angstrom": {"B": [[0.84, 9.4, 6.83], [3.28, 2.1, 1.83], [10.0, 3.77, 0.84], [1.26, 1.99, 0.24], [7.34, 3.63, 3.91]], "Ca": [[2.58, 5.97, 2.74], [0.23, 3.32, 8.73], [7.49, 8.67, 1.78], [0.53, 2.16, 2.83]], "N": [[5.29, 6.91, 5.55], [3.08, 9.88, 4.33], [4.36, 0.56, 9.76], [5.23, 3.4, 9.19], [1.12, 5.44, 6.57], [9.59, 7.85, 1.89], [9.62, 6.92, 7.18], [6.46, 4.52, 1.25], [9.3, 7.18, 9.79], [10.0, 6.74, 4.45], [5.49, 3.91, 6.35], [1.8, 2.94, 7.06], [3.59, 4.85, 4.55], [1.3, 1.35, 9.49], [3.03, 1.95, 4.92], [1.65, 7.16, 8.51], [10.52, 9.29, 8.03], [5.95, 3.28, 3.49], [4.22, 2.83, 0.79], [4.39, 8.85, 7.8], [8.71, 0.71, 6.51], [6.49, 1.77, 0.76], [6.97, 7.43, 7.93], [7.53, 5.09, 8.47], [10.49, 9.61, 4.13], [8.23, 4.63, 3.36], [1.4, 0.19, 6.88], [2.24, 1.27, 1.1], [1.26, 6.53, 0.79], [8.68, 1.18, 9.44], [1.01, 3.79, 4.35], [8.84, 2.89, 1.29], [4.0, 5.47, 0.69], [5.49, 0.91, 4.89], [1.21, 8.3, 5.97], [0.62, 3.17, 0.54], [2.55, 4.82, 9.32], [9.49, 5.12, 0.92], [7.58, 2.84, 5.04], [6.64, 7.02, 0.33], [2.2, 9.64, 9.44]], "O": [[1.49, 7.91, 3.34], [7.31, 2.52, 7.65], [5.76, 9.02, 3.62], [7.92, 10.22, 4.1], [9.81, 1.56, 4.55], [3.91, 1.01, 7.25], [4.21, 1.28, 2.59], [5.12, 6.7, 2.66], [6.38, 0.2, 8.18], [6.47, 9.2, 6.07], [7.42, 7.17, 3.71], [3.78, 5.83, 7.23], [2.69, 3.16, 2.6], [7.86, 5.64, 5.74], [9.84, 3.44, 6.51], [3.65, 7.49, 10.0]], "Si": [[8.95, 2.29, 5.8], [5.71, 3.05, 1.83], [8.46, 6.03, 4.29], [10.39, 8.02, 3.32], [4.75, 10.53, 8.15], [2.58, 6.27, 10.4], [6.4, 10.07, 4.73], [7.49, 6.71, 9.49], [0.85, 3.85, 5.99], [7.81, 0.98, 7.98], [10.16, 6.73, 0.73], [0.25, 6.82, 5.97], [5.88, 2.61, 5.13], [0.99, 10.54, 8.56], [6.37, 3.85, 7.91], [5.2, 1.96, 10.2], [5.79, 7.39, 3.98], [9.32, 0.02, 4.91], [5.7, 8.02, 6.93], [8.11, 4.48, 1.67], [3.95, 4.17, 10.14], [4.51, 5.3, 5.84], [2.72, 0.45, 10.23], [2.27, 5.66, 7.81], [2.51, 1.53, 6.53], [2.67, 3.49, 4.23], [1.68, 9.11, 4.49], [8.08, 1.87, 0.21], [3.89, 0.72, 4.12], [5.56, 6.01, 1.16], [3.0, 8.3, 8.79], [8.06, 6.23, 7.21], [10.38, 7.65, 8.53]]}}, "density": {"method": "The volume that VASP's r²SCAN+rVV10 gave after the learned potential's quench.", "known_error": "It was 4% from the measured density (root mean square) in 45 oxide glasses and dense films.", "g_per_cm3": 2.77}, "thermal_conductivity": {"method": "Calculated by the harmonic theory of Allen and Feldman, in r²SCAN+rVV10 without spin, by our plane-wave PAW DFT code. That relaxed the cell's atoms again at its volume, to 0.003 eV/Å, and found its force constants by perturbation theory, at 500 eV and Γ. They were interpolated to 4×4×4 wavevectors, with the long-ranged forces of the Born charges. A mode's diffusivity sums its couplings to the others by the heat flux, and we gave that sum's delta function a Gaussian's standard deviation of 1.8 meV, which is four spacings of the lower half of the modes. The modes have Bose–Einstein statistics, and the structure is frozen at every temperature. Anharmonicity, the long free paths of sound waves, any electrons' heat and a film's interfaces are left out.", "known_error": "It usually reads low, and it failed its check on films. For about 55 bulk oxide glasses at room temperature, it gave a median 0.8 of the measured value, and 0.65 to 1.1 for eight in ten. About a quarter of those were measured as diffusivities, which we multiplied by our own heat capacities. For 19 oxide and nitride films the median was 0.8 too, but that range was 0.5 to 1.6, and it predicted the changes between one laboratory's films no better than assuming none. In–Zn and In–Ga–Zn oxides read 0.45 to 0.75, and no oxide of Hf or Zr could be checked. Other temperatures are nearly unchecked, and the cold values can be much lower still, as Si₃N₄'s was at 100 K.", "at_300_k_w_per_m_k": 1.08, "along_x_y_and_z_at_300_k_w_per_m_k": [1.04, 1.1, 1.11], "by_temperature_w_per_m_k": {"100 K": 0.429, "150 K": 0.665, "200 K": 0.844, "250 K": 0.98, "300 K": 1.08, "400 K": 1.23, "500 K": 1.32, "600 K": 1.37}}, "dielectric_response": {"method": "Perturbation theory in r²SCAN+rVV10 by our DFT code, on a shifted 2×2×2 mesh, with the ions' part from the harmonic modes at Γ. One soft mode can dominate that part in a cell.", "known_error": "These weren't themselves checked against measurements. In 356 oxide cells both constants were a median 2% above those of a method in VASP, whose static constant erred by about 25% against measured oxides. That one was 1.6 to 1.8 times too high for five of nine films with much La or Zr, and only 0.4 to 0.6 of the four highest measured constants, those of Nb₂O₅, SrTa₂O₆, LaLuO₃ and a bismuth borate.", "electronic_dielectric_constant": 3.55, "static_dielectric_constant": 8.27, "mean_born_charges_e": {"B": 1.95, "Ca": 2.46, "N": -2.28, "O": -1.97, "Si": 3.19}}, "run_times": ["r²SCAN+rVV10 relaxation, perturbation theory with a field and Allen–Feldman sums in our DFT code (99 atoms): 349 s on 16 vCPUs (AMD EPYC)."]}